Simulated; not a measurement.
{"material": "amorphous Ta₇₅P₂₅", "nominal_atomic_percent": {"P": 25.0, "Ta": 75.0}, "how_its_cells_were_made": "The learned potential PET-MAD-S 1.6 cooled 6 melts of about 100 atoms (starting temperature 3100 to 3500 K) at 34 to 38 K/ps, with its pressure corrected to DFT's, to 45% of their starting temperature, and then to 300 K in a few ps. VASP, in r²SCAN at one k-point, without spin, then relaxed each glass's atoms and volume at 0 K. So fast a quench leaves more disorder than a real glass has, and the composition may really crystallise or unmix.", "cell": "Number 1 of 6. One cell's values scatter about the glass's.", "atoms_in_the_cell": {"P": 25, "Ta": 75}, "structure": {"method": "A learned potential's quench, relaxed in r²SCAN by VASP.", "cubic_cell_side_angstrom": 11.901, "positions_angstrom": {"P": [[5.97, 7.76, 11.17], [4.02, 11.6, 9.04], [7.22, 1.9, 8.98], [8.57, 5.64, 8.83], [8.08, 9.46, 2.4], [2.71, 3.15, 7.55], [1.98, 9.08, 0.53], [5.25, 5.85, 2.83], [9.06, 4.78, 4.18], [3.42, 9.35, 5.8], [0.12, 3.25, 2.02], [4.66, 1.16, 1.61], [8.94, 3.45, 0.41], [6.67, 2.49, 4.03], [0.02, 2.65, 9.86], [11.15, 7.45, 3.12], [0.89, 11.87, 7.08], [0.64, 6.22, 10.39], [9.42, 2.14, 5.72], [9.82, 10.85, 11.66], [8.49, 6.61, 0.82], [9.17, 8.24, 5.65], [4.93, 5.5, 6.64], [6.18, 11.34, 6.05], [4.77, 4.25, 9.94]], "Ta": [[6.65, 11.3, 8.78], [10.29, 9.76, 4.05], [11.48, 2.35, 7.43], [5.15, 6.51, 9.03], [8.58, 7.16, 3.49], [0.16, 8.95, 10.24], [7.38, 9.88, 11.58], [2.73, 7.53, 10.59], [2.0, 1.21, 9.04], [10.32, 5.36, 1.96], [5.49, 9.17, 7.12], [1.3, 4.9, 6.4], [11.18, 4.93, 8.61], [6.63, 4.78, 4.94], [0.68, 7.24, 8.01], [9.93, 8.59, 1.02], [2.12, 9.87, 8.05], [11.38, 0.1, 9.78], [3.74, 2.55, 11.7], [7.32, 6.93, 6.66], [8.0, 0.32, 4.44], [1.21, 1.75, 0.04], [10.94, 0.27, 5.29], [3.42, 5.19, 4.42], [6.86, 1.86, 6.49], [1.77, 10.99, 4.7], [11.39, 3.42, 4.58], [4.7, 2.09, 8.75], [6.38, 7.76, 1.81], [7.41, 4.58, 2.03], [3.09, 7.17, 2.16], [2.17, 4.28, 9.74], [11.27, 9.82, 6.96], [9.88, 7.55, 7.92], [11.42, 4.28, 11.6], [4.72, 9.34, 9.7], [5.04, 7.45, 4.73], [2.02, 4.79, 0.78], [6.91, 9.45, 4.54], [0.14, 10.76, 0.68], [6.59, 4.23, 8.13], [7.18, 1.58, 1.73], [9.23, 0.73, 7.88], [9.32, 11.54, 2.13], [10.85, 6.36, 5.47], [5.27, 0.08, 11.31], [9.47, 2.44, 2.95], [10.0, 6.73, 10.7], [2.39, 10.95, 10.8], [3.27, 7.25, 7.27], [0.14, 0.75, 2.79], [0.93, 9.21, 2.8], [4.88, 0.64, 4.06], [2.49, 2.37, 2.81], [0.39, 7.19, 0.79], [8.24, 0.62, 10.86], [3.97, 9.56, 3.3], [8.39, 10.16, 6.86], [9.12, 4.4, 6.71], [0.99, 5.54, 3.34], [4.94, 3.45, 2.45], [10.45, 1.45, 0.4], [7.41, 8.25, 9.15], [4.41, 9.29, 0.49], [1.57, 7.87, 5.12], [4.68, 5.56, 0.19], [6.51, 2.98, 11.22], [1.76, 1.86, 5.5], [6.11, 10.95, 2.03], [2.77, 11.5, 1.68], [7.2, 5.57, 10.91], [9.42, 9.97, 9.42], [4.43, 3.02, 5.75], [9.35, 3.09, 9.74], [3.75, 11.87, 6.56]]}}, "density": {"method": "The volume that VASP's r²SCAN gave after the learned potential's quench.", "known_error": "Against 31 measured amorphous metals it was 3% high on average, and its root-mean-square error in a change was 9%.", "g_per_cm3": 14.1}, "resistivity": {"method": "Calculated by the Kubo–Greenwood formula, in r²SCAN without spin, by our plane-wave PAW DFT code, at 500 eV on a shifted 3×3×3 mesh. The formula's delta function is broadened to a half-width of 0.1 eV at 1/e of its height. The conductivity is averaged over the axes. The structure is VASP's relaxed one, with no thermal motion, so the temperature enters only by the Fermi function. Spin–orbit coupling, localisation beyond the cell, and a real sample's impurities, voids and surfaces are left out.", "known_error": "It narrowly missed our bar on 93 measured amorphous metals with under 40% of Mn, Fe and Co. It was about 10% low on average, and the root-mean-square error of the logarithm was 26% (32% among films), against 53% for one constant. By a split made afterwards, the 71 that are based on transition metals give 21% against 28%, with 83% of clearly different pairs in the right order, where our bar is 85%. All ten that measure over 300 µΩ cm came out at 0.4 to 0.7 of that. Only one of the 93 held nitrogen, and none was a boride or phosphide of an early transition metal.", "cautions": ["Some of these results are doubtful; see the notes after them."], "at_300_k_microohm_cm": 186.0, "at_other_broadenings_microohm_cm": {"0.05 eV": 214.0, "0.2 eV": 182.0, "0.4 eV": 171.0}, "notes_on_the_results": {"cautions": ["In this cell, the program found no broadening at which the conductivity is level at 300 K.", "Among the checked alloys that were calculated at 100 to 200 µΩ cm, one constant did as well as this method (22%), so a small difference from another such alloy may not be real."]}}, "density_of_states": {"method": "Our sums over the same levels, in r²SCAN without spin, by our plane-wave PAW DFT code, each broadened by exp(−x²/s²) with s = 0.15 eV, and counting both spins.", "known_error": "It wasn't checked against measurements. A measured Sommerfeld coefficient is larger than the bare one, by the electrons' coupling to vibrations and spins.", "at_the_fermi_level_per_ev_and_atom": 0.53}, "run_times": ["r²SCAN ground state and Kubo–Greenwood sums in our DFT code (100 atoms): 261 s on 16 vCPUs (AMD EPYC)."]}